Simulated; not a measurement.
{"formula": "Ta5NiRu6", "space_group": "Immm", "property": "electric field gradients and quadrupole couplings", "method": {"name": "r²SCAN", "program": "our DFT code", "known_error": "In our tests on 74 crystals, 83 quadrupole couplings of various elements lay typically 10% from the measured ones, and within 25% four times in five, though small ones can be far off."}, "notes": ["The gradients are for atoms at rest. Vzz is the tensor's principal value of largest size. A coupling is the size of eQVzz/h, for the isotope's tabulated quadrupole moment Q (Stone, IAEA, INDC(NDS)-0833, 2021). A site's number counts its element's sites in the structure's order.", "Spin–orbit coupling is left out, which can move the gradients at and beside Ta. In our tests it moved some heavy elements' by next to nothing, and Bi's in Bi₂Se₃ by over half.", "The gradient at Ni is less sure than the known error says. In our repeats of gradients over 0.3 × 10²¹ V/m² that passed our other checks, our DFT code's and VASP's sizes differed by over a quarter at 17 of 48 sites of Ni and 12 of 44 of Ir, against 4% of all others."], "caution": "Some of these results are doubtful; see the notes after them.", "structure": {"cell": {"a": 4.295, "b": 6.611, "c": 12.853}, "sites": [["Ta", "2a", 0, 0, 0], ["Ta", "4i", 0, 0, 0.3546], ["Ta", "4j", 0.5, 0, 0.176], ["Ni", "2d", 0.5, 0, 0.5], ["Ru", "4h", 0, 0.2709, 0.5], ["Ru", "8l", 0, 0.2386, 0.1678]], "relaxed_in": "r²SCAN", "starting_structure": "a calculated one from the Alexandria database"}, "values": {"sites": {"Ta1": {"Vzz_1e21_V_per_m2": -12.9, "asymmetry": 0.34, "isotope": "181Ta", "quadrupole_coupling_size_MHz": 988, "highest_NQR_line_MHz": 209}, "Ta2": {"Vzz_1e21_V_per_m2": -5.19, "asymmetry": 0.32, "isotope": "181Ta", "quadrupole_coupling_size_MHz": 398, "highest_NQR_line_MHz": 84.4}, "Ta3": {"Vzz_1e21_V_per_m2": -1.51, "asymmetry": 0.43, "isotope": "181Ta", "quadrupole_coupling_size_MHz": 115, "highest_NQR_line_MHz": 24.3}, "Ni": {"Vzz_1e21_V_per_m2": 3.07, "asymmetry": 0.09, "Vzz_axis": "along b", "isotope": "61Ni", "quadrupole_coupling_size_MHz": 12.0, "highest_NQR_line_MHz": 6.02}, "Ru1": {"Vzz_1e21_V_per_m2": 3.19, "asymmetry": 0.65, "isotope": "101Ru", "quadrupole_coupling_size_MHz": 35.5, "highest_NQR_line_MHz": 9.94}, "Ru2": {"Vzz_1e21_V_per_m2": 3.52, "asymmetry": 0.7, "isotope": "101Ru", "quadrupole_coupling_size_MHz": 39.2, "highest_NQR_line_MHz": 10.9}}}, "ground_state": {"method": "r²SCAN", "program": "our DFT code", "energy_above_hull_meV_per_atom": 45, "magnetic_order": "none"}, "notes_on_the_results": {"notes": ["By Löwdin's projections, Ni's d orbitals hold 8.83 electrons, and dxy + dx²−y² − (dxz + dyz)/2 − dz² is +0.06, with z along the axis of Vzz. These counts move charge from anions to cations, so they compare only between sites with like neighbours, and to about 0.03 electron. A positive imbalance makes Vzz more positive, but uneven p orbitals, which aren't counted, often outweigh it.", "At Ta1, Ta2, Ta3, Ru1 and Ru2, a coarser mesh of k-points may change the gradient by up to a quarter, or by 0.04 × 10²¹ V/m² where it is small."]}, "run_times": {"this_property": ["Our DFT code, r²SCAN single point with electric field gradients (12 atoms, 1,080 k-points): 25 s on 16 vCPUs (AMD EPYC).", "Our DFT code, r²SCAN single point with electric field gradients (12 atoms, 480 k-points): 42 s on 4 vCPUs (AMD EPYC).", "Our DFT code, r²SCAN single point (12 atoms, 480 k-points): 44 s on 4 vCPUs (AMD EPYC).", "Together these used 12 vCPU-minutes."]}}